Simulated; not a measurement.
{"formula": "Cu2CdO4", "space_group": "I4_1/a", "property": "large polarons", "method": {"name": "r²SCAN, by Fröhlich's model and Feynman's solution of it, from the band masses, the Born charges and the vibrations at Γ", "program": "dft", "known_error": "In our tests on six simple semiconductors and halides, the electrons' coupling lay within 20% of the value that follows from measurements in five (listed by Devreese, arXiv:cond-mat/0004497) and was half of it in CuCl (whose measured phonon we took from memory), and holes, edges of d or f bands and compounds of Pb, Bi or Po weren't tested."}, "notes": ["Masses are in electron masses, at the polar phonons' energy from each band edge, and α is the Fröhlich coupling. The model leaves out short-range forces, which can trap a carrier whatever its α.", "Here k is in the reciprocal vectors of the cell that is given.", "The remaining notes are on the crystal's structure and ground state.", "The gap of an oxide of Zn, Cd, In or tetravalent Sn in r²SCAN is often half the real one."], "caution": "Some of these results are doubtful; see the notes after them.", "values": {"electron_frohlich_coupling": 0.811, "electron_polaron_binding_meV": 30, "electron_polaron_mass_m_e": 2.3, "hole_frohlich_coupling": 1.16, "hole_polaron_binding_meV": 43, "hole_polaron_mass_m_e": 4.0, "mean_longitudinal_polar_phonon_meV": 36}, "structure": {"origin_choice": 2, "cell": {"a": 5.648, "c": 9.358}, "sites": [["Cu", "8c", 0, 0, 0], ["Cd", "4b", 0, 0.25, 0.625], ["O", "16f", 0.1424, 0.0284, 0.8252]], "relaxed_in": "r²SCAN", "starting_structure": "a calculated one from the Materials Project"}, "ground_state": {"method": "r²SCAN", "program": "dft", "energy_above_hull_meV_per_atom": 0, "magnetic_order": "none"}, "notes_on_the_results": {"notes": ["ε∞ is 9.68 and ε₀ is 13.6, and 1/ε∞ − 1/ε₀, as a mean over directions, is 0.0308. The longitudinal polar modes that screen most lie between 19 and 86 meV. One mean stands for them only roughly.", "Electrons, at a point near k = (0, 0, 0.33): the conductivity mass is 2.0, and α uses ⟨√m⟩² = 1.7. Summed over the polar modes, α is 0.81, and with a mean phonon of 36 meV the length √(ħ/2mω) is 7.8 Å. The polaron is bound by 29.7 meV, and its mass is 2.3. At Γ the conduction bands are within 0.02 eV of this edge, which a parabola with that conductivity mass wouldn't be, so the electrons' values are rough.", "Holes, at Γ: the conductivity mass is 3.3, and α uses ⟨√m⟩² = 3.2. Summed over the polar modes, α is 1.16, and with a mean phonon of 36 meV the length √(ħ/2mω) is 5.7 Å. The polaron is bound by 42.8 meV, and its mass is 4.0. So heavy a carrier, with so short a length, may really be a small polaron, which this model doesn't describe.", "Each band within 0.12 eV of an edge is calculated out to 0.4 Å⁻¹ from it, and interpolated smoothly between the calculated directions. The conductivity mass is from the carriers' mean squared speed in those bands, by Boltzmann's weights. Their kT is set to two fifths of the phonons' energy, so that a parabolic band's current would be carried at that energy.", "For the coupling and the range of masses, a band is taken as a parabola in each direction, which understates α and the polaron's mass where it flattens further out. Where it doesn't reach the phonons' energy, the parabola is fitted where it comes nearest to that, and is rough. In the coupling, a split-off band counts by its Boltzmann factor at 300 K, or is left out if it's over 0.04 eV away and flat in some direction. A polaron's mass is the conductivity mass times the factor that Feynman's whole solution gives for the ellipsoid that best fits its band.", "With so narrow a calculated gap, ε∞ and a light band's mass can be far off, and the polarons' values with them."]}, "run_times": {"this_property": ["r²SCAN DFPT Γ-point phonons, permittivity and Born charges with their ground state (14 atoms, 245 k-points, 384-point k-mesh for the field's response in a reduced basis): 15 min on 16 vCPUs (AMD EPYC).", "r²SCAN single point with band energies (14 atoms, 144 k-points, bands at 99 k-points): 8 s on 16 vCPUs (Intel Xeon).", "r²SCAN single point with band energies, 2 runs (14 atoms, 144 k-points): 6 s (bands at 1 k-point) and 9 s (bands at 49 k-points) on 4 vCPUs (AMD EPYC).", "Together these used 4.0 vCPU-hours."]}}